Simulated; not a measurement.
{"formula": "SiC", "space_group": "P6_3mc", "property": "point defect", "of": {"defect": "C vacancy", "site": ["C", "2b", "1/3", "2/3", 0.0418]}, "method": {"name": "DD-RSH-CAM supercell at one k-point, with the atoms relaxed from where r²SCAN left them after a search in PBEsol, and corrected for its size, with r²SCAN's changes of energy in a larger supercell of 228 atoms", "program": "VASP 6.6.1, with our DFT code for the band gap and the permittivities, and pydefect 0.10.1 for the correction", "known_error": "Seven anion vacancies' levels were 0.2 eV from measured ones on average; those tests had no larger supercell and no relaxation in the hybrid."}, "notes": ["VASP then relaxed the perfect cell and five of the defect's structures in DD-RSH-CAM, on the same lattice. The perfect cell's atoms hardly moved. The valence-band top is the perfect cell's highest level, moved by r²SCAN's step from its k-point to the true top, and the gap of 3.1 eV is DD-RSH-CAM's by our DFT code. DD-RSH-CAM's share of exact exchange falls from 100% at short range to 15% at long range, which is the inverse of the crystal's electronic permittivity, and is half way between at 0.3 Å.", "An element's sites are numbered in the order in which the structure lists them.", "The remaining notes are on the crystal's structure and ground state.", "The gap in r²SCAN is typically 20 to 30% too narrow, by our tests."], "caution": "Some of these results are doubtful; see the notes after them.", "values": {"host_band_gap_eV": 3.14, "stable_charges": [2, 1, 0, -2], "further_charges_may_be_stable": true, "transition_levels": [{"charges": "+2/+1", "above_valence_band_eV": 1.89, "below_conduction_band_eV": 1.25}, {"charges": "+1/0", "above_valence_band_eV": 2.01, "below_conduction_band_eV": 1.13}, {"charges": "0/-2", "above_valence_band_eV": 3.02, "below_conduction_band_eV": 0.12}], "capture_of_a_carrier": {"charge_before": 1, "captures": "hole", "zero_phonon_line_eV": 1.89, "relaxation_energy_eV": 0.59, "mean_phonon_energy_meV": 64, "huang_rhys_factor": 9.2, "classical_barrier_to_nonradiative_capture_eV": 0.72, "emission_peak_if_radiative_eV": 1.31, "emission_width_at_300_K_eV": 0.5}}, "structure": {"cell": {"a": 3.078, "c": 15.106}, "sites": [["Si", "2a", 0, 0, 0], ["Si", "2b", "1/3", "2/3", 0.1668], ["Si", "2b", "1/3", "2/3", 0.8333], ["C", "2a", 0, 0, 0.3746], ["C", "2b", "1/3", "2/3", 0.0418], ["C", "2b", "1/3", "2/3", 0.7083]], "relaxed_in": "r²SCAN", "starting_structure": "a measured one from the Crystallography Open Database"}, "ground_state": {"method": "r²SCAN", "program": "our DFT code", "energy_above_hull_meV_per_atom": 0, "magnetic_order": "none"}, "notes_on_the_results": {"notes": ["Charges from +4 to −2 were calculated, in a supercell of 108 atoms whose images lie 9.2 Å apart. There, at one mean-value k-point, away from Γ, VASP relaxed 54 defect structures with PBEsol, and then, with r²SCAN, the best at each charge that the defect held. A relaxation stops, often at its first step in the second functional, once it is predicted to gain under 4 meV more in the first or 8 meV in the second, and that gain is counted. One that runs out of steps may have up to 50 meV left. The size correction (after Kumagai and Oba) uses a static permittivity of 9.8 to 10.2 by axis. Each of three sites of C had its own search through the charges. The numbers here are for the site C2, on which the defect costs least in r²SCAN, to within 0.1 eV, in mid-gap.", "With r²SCAN, VASP also relaxed the states that are stable or nearly so in a larger supercell, of 228 atoms whose images lie 13.4 Å apart, and corrected them likewise. That changed their energies by +0.17 eV at +2, +0.22 eV at +1, +0.22 eV at 0, +0.20 eV at −1 and +0.13 eV at −2. DD-RSH-CAM wasn't run in that cell, and its energies at those charges are given the same changes.", "As the Fermi level rises through the gap, the defect's charge goes from +2 to +1, then 0, then −2. (+2/+1) lies 1.89 eV above the valence-band top and 1.25 eV below the conduction-band bottom. (+1/0) lies 2.01 eV above the valence-band top and 1.13 eV below the conduction-band bottom. (0/−2) lies 3.02 eV above the valence-band top and 0.12 eV below the conduction-band bottom. It takes more than one electron at once, but there the charge −1 lies 0.00 eV higher, so near that a negative U isn't shown.", "Counting from the valence-band top, the study from r²SCAN's energies, in HSE06's gap of 2.9 eV, has (+2/+1) at 1.69 eV; (+1/0) at 1.92 eV; (0/−1) at 2.81 eV; (−1/−2) at 2.85 eV. That puts (+2/+1) 1.23 eV, (+1/0) 0.99 eV, (0/−1) 0.10 eV and (−1/−2) 0.06 eV below HSE06's conduction-band bottom.", "At a charge of +2, its 4 nearest Si (at first 1.89 Å away) move about 0.15 Å outwards. At a charge of +1, with one unpaired electron and 51% of the atoms' spin on three Si, its 4 nearest Si (at first 1.89 Å away) move about 0.05 Å outwards. At a charge of 0, its 4 nearest Si (at first 1.89 Å away) move about 0.05 Å inwards. At a charge of −2, its 4 nearest Si (at first 1.89 Å away) move by up to 0.6 Å inwards.", "The defect's own relaxation in DD-RSH-CAM gained 0.00 eV at +2, 0.01 eV at +1, 0.00 eV at 0, 0.00 eV at −1 and 0.01 eV at −2.", "At a charge of +1 the defect can capture a hole from the valence-band top, which frees 1.89 eV. The atoms then move, by 1.6 amu^½ Å in mass-weighted distance, and give 0.59 eV to phonons, so the emission peaks at 1.31 eV. Of that relaxation, 0.10 eV is the correction for the cell's size, mostly for the ions' polarisation beyond it. The motion and its forces are only those within the cell. By the forces that set off that motion, the phonons' mean energy is 64 meV, and so the Huang–Rhys factor is 9.2. That makes the band 0.46 eV wide at half its height in the cold, and 0.50 eV at 300 K. The two states' parabolas cross 0.72 eV up, which is the classical barrier to capture without light. Any error in DD-RSH-CAM's gap passes into these energies. Stiff modes rule the phonons' mean energy, so the Huang–Rhys factor is a lower bound. This hybrid's light wasn't checked against measurement.", "That near the conduction-band bottom, and at so high a charge, (0/−2) may not lie in the gap at all, given the error of the correction for the cell's size.", "The levels on the other sites are only for information, and are from r²SCAN's energies in the first supercell, counted from HSE06's valence-band top. On C3 it costs 0.02 eV less in mid-gap, and has (+2/+1) at 1.68 eV; (+1/0) at 1.96 eV; (0/−1) at 2.85 eV. On C1 it costs 0.06 eV more in mid-gap, and has (+2/+1) at 1.68 eV; (+1/0) at 2.00 eV; (0/−1) at 2.76 eV.", "The charge +1 is stable by only 0.06 eV, which is within this method's error, so it may not be stable at all.", "The remaining notes are on the crystal's structure and ground state.", "One structure of this formula that might lie lower, SiC (a second form in space group R3m, with 98 atoms in its primitive cell), went uncalculated, so the energy above the hull may be too low."]}, "run_times": {"this_property": ["Our DFT code, r²SCAN DFPT permittivity and Born charges with their ground state (12 atoms, 128 k-points, 128-point k-mesh for the density and further k-points of its own for the field's response): 18 s on 4 vCPUs (AMD EPYC 9R45).", "Our DFT code, RPA@r²SCAN dielectric matrix at one q-point with its ground state (12 atoms, 9 k-points, 1,113 empty bands, 150 eV screening cutoff): 16 s on 16 vCPUs (AMD EPYC).", "Our DFT code, DD-RSH-CAM single point (12 atoms, 128 k-points): 10 s on 16 vCPUs (AMD EPYC).", "Our DFT code, r²SCAN single point (12 atoms, 128 k-points): 3 s on 4 vCPUs (AMD EPYC).", "Our DFT code, HSE06 single point (12 atoms, 128 k-points): 12 s on 16 vCPUs (AMD EPYC).", "Our DFT code, r²SCAN single point with band energies (12 atoms, 200 k-points, bands at 4 k-points): 6 s on 4 vCPUs (AMD EPYC).", "Our DFT code, r²SCAN DFPT Γ-point phonons, permittivity and Born charges with their ground state (12 atoms, 128 k-points, 128-point k-mesh for the density and further k-points of its own for the field's response): 23 s on 16 vCPUs (AMD EPYC).", "pydefect, finite-size charge corrections, 67 runs: 2 to 5 s each on 4 vCPUs (AMD EPYC), summing to 3.2 min.", "Its runs, timed or not, include those on the perfect crystal, and the semilocal search for the defect's structures."]}}